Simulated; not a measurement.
{"formula": "KPbNpCl6", "space_group": "P-31c", "property": "magnetic ground state among collinear orders", "method": {"name": "r²SCAN+U (U = 1 eV on Np)", "program": "dft", "known_error": "Our tests don't give its error for the magnetic order of a compound of Np or Pu, and it can choose the wrong order, or give one to a crystal that really has none."}, "notes": ["The moments are spins alone, and a site's is that within a sphere whose radius is about 0.4 of its atom's shortest bond.", "The values with spin–orbit coupling rest on a further run, with no atom moved and the spins started along c. All the others leave it out. A small change in an actinide's spin doesn't show that the coupling matters little.", "The moments on neptunium are the spins alone, without the orbital moment, which opposes the spin and is usually as large or larger. The real moments on neptunium, and their order, may be quite different, or they may vanish.", "This is the lowest state found from six collinear starts.", "With spin–orbit coupling a gap in r²SCAN+U is usually too narrow, so it needn't be nearer the real one than the gap without."], "caution": "Some of these results are doubtful; see the notes after them.", "structure": {"cell": {"a": 7.375, "c": 13.141}, "sites": [["K", "2b", 0, 0, 0], ["Pb", "2c", "1/3", "2/3", 0.25], ["Np", "2d", "2/3", "1/3", 0.25], ["Cl", "12i", 0.0145, 0.3691, 0.6309]], "relaxed_in": "r²SCAN+U (U = 1 eV on Np)", "starting_structure": "a calculated one from the Alexandria database"}, "values": {"magnetic_order": "ferromagnetic", "kind_of_order_is_decided_in_this_method": false, "net_moment_μB_per_formula_unit": 4.0, "magnetisation_T": 0.15, "site_moments_μB": {"Np": 3.71}, "with_spin_orbit": {"sizes_of_spin_moments_μB": {"Np": 3.58}, "net_spin_moment_μB_per_formula_unit": 3.88}, "without_it_on_the_same_k_points": {"sizes_of_spin_moments_μB": {"Np": 3.71}, "net_spin_moment_μB_per_formula_unit": 4.0}}, "ground_state": {"method": "r²SCAN+U", "program": "dft", "energy_above_hull_meV_per_atom": 52}, "notes_on_the_results": {"notes": ["The magnetic order is undecided, since the lowest states are too close to rank with confidence. One of them has opposed spins and no net moment, and the values are for another. The spins lie 7.4 Å or more apart and hardly couple, so they would be paramagnetic at all but the lowest temperatures.", "The electrons with a U may settle in several states, and this is the lowest that a search found in this cell. A run that starts from free atoms' orbitals, with high parallel spins, ends instead in another insulating state. That lies 5 meV per atom above the lowest state that a search of the orbitals finds, with both on a starting guess that a learned potential had relaxed and DFT hadn't."]}}